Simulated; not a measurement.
{"formula": "SrMn2Sb2", "space_group": "P-3m1", "property": "altermagnetism and spin splitting", "method": {"name": "r²SCAN+rVV10", "program": "dft", "known_error": "Its classing of a given order agreed with a second analysis for all 137 antiferromagnets in our tests, so it is as sure as the calculated order and structure."}, "notes": ["In the calculated order, spins are opposed in all of the Mn–Mn pairs at 3.19 Å and in none at 4.56 Å. The real crystal's pattern can be another.", "The values leave out spin–orbit coupling.", "The remaining notes are on the crystal's structure and ground state.", "Without a U, the gap in r²SCAN+rVV10 of a compound with moments on an open d shell can be several times too narrow.", "With spin–orbit coupling a gap in r²SCAN+rVV10 is usually too narrow, so it needn't be nearer the real one than the gap without.", "r²SCAN+rVV10 can choose the wrong magnetic order, or give one to a crystal that really has none."], "values": {"is_altermagnet": false, "largest_spin_moment_within_a_sphere_μB": 4.24}, "structure": {"cell": {"a": 4.563, "c": 7.708}, "sites": [["Sr", "1a", 0, 0, 0], ["Mn", "2d", "1/3", "2/3", 0.3828], ["Sb", "2d", "1/3", "2/3", 0.7342]], "relaxed_in": "r²SCAN+rVV10", "starting_structure": "a calculated one from the Materials Project"}, "ground_state": {"method": "r²SCAN+rVV10", "program": "dft", "energy_above_hull_meV_per_atom": 0, "magnetic_order": "antiferromagnetic"}, "notes_on_the_results": {"notes": ["It isn't an altermagnet, since an inversion takes one spin's atoms to the other's, which makes the two spins' bands the same at every k-point. None of the orders that were searched is one."]}}